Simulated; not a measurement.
{"formula": "CdIn2O4", "space_group": "Fd-3m", "property": "an insulator's band gap by Slater's half-occupation idea, a semilocal stand-in for GW", "method": {"name": "the DFT-1/2 method, starting from the crystal as relaxed in r²SCAN", "program": "VASP 6.6.1; Quantum ESPRESSO 7.5 for the free atoms' tabulated potentials", "run_in": "PBEsol-1/2", "in_general": "Ferreira, Marques and Teles's method (2008) adds to PBEsol the change in an atom's potential on losing half an electron, cut off to give the widest gap. It is self-consistent, without spin–orbit coupling. Quantum ESPRESSO's atomic code gives that change in the potential, and VASP the levels. Our own scripts trim the change, add it to the PAW data, choose the shells and radii, and find the band edges.", "caveats": ["Its base functional and its rule for d shells were kept here partly because the alternatives overshot measured gaps further, and this crystal may have been among those compared.", "It is calculated as a normal spinel, with all the Cd on the tetrahedral sites. Real samples can be partly inverted."]}, "caution": "Some of these results are doubtful; see the notes after them.", "structure": {"origin_choice": 2, "cell": {"a": 9.201}, "sites": [["Cd", "8a", 0.125, 0.125, 0.125], ["In", "16d", 0.5, 0.5, 0.5], ["O", "32e", 0.2631, 0.2631, 0.2631]], "relaxed_in": "r²SCAN", "starting_structure": "a measured one from the Crystallography Open Database"}, "values": {"band_gap_in_PBEsol-1/2_in_eV": 3.11, "excess_of_the_least_direct_gap_over_the_band_gap_in_PBEsol-1/2_in_eV": 0.03}, "notes_on_the_results": {"notes": ["Band gap in PBEsol-1/2, by VASP, on the structure that r²SCAN gave: 3.11 eV, indirect, from L to Γ. The least direct gap is 3.14 eV, at Γ.", "In plain PBEsol, the valence top's projection on the atoms' orbitals is 87% O p and 11% In d. Half an electron was taken from O 2p.", "The radius was scanned on a coarser k-mesh, where plain PBEsol gives a gap of 0.96 eV. With O 2p's potential cut off at 1.24, 1.45 and 1.70 Å, the gap is 2.85, 3.11 and 2.92 eV, so 1.47 Å was taken, at the peak of a curve through those.", "With the correction, Cd 4d holds 18% of the top on that mesh, short of the quarter from which a shell is corrected. Correcting it too would give 3.36 eV there, in place of 3.11. That threshold is only a convention, and a like crystal may fall on its other side.", "With the correction, the projection is 72% O p and 18% Cd d at the valence top, and 43% In s, 29% O s and 27% Cd s at the conduction bottom.", "Band gap in r²SCAN itself, by our DFT code in the ground state: 1.57 eV, indirect, from L to Γ."]}, "run_times": {"this_calculation": ["VASP, PBEsol-1/2 ground state and band-edge search, with the coarser runs that choose the correction (14 atoms, 4×4×4 k-mesh): 4.9 min on 16 vCPUs (AMD EPYC)."]}}